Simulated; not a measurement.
{"title": "Cl* + H* → HCl(g), at an atom of a step's edge and the lower terrace's nearest (C–Cl and Si–H) on otherwise H-covered 4H-SiC(0001) with bilayer steps", "sort": "recombinative desorption", "process": "epitaxy on 4H-SiC from the vapour, or its doping, pretreatment or contamination", "equation": "Cl* + H* → HCl(g)", "surface": "H-covered 4H-SiC(0001) with bilayer steps: the face that ends in Si, with a strip of the top bilayer, four zigzag chains wide, that runs along ⟨11-20⟩ and repeats every eight. The slab is two atomic layers thinner between the strips. The site is at the edge that ends in atoms with one dangling bond each. At the other edge, a top atom of Si is bonded to the lower terrace, and one of C bears two H. The terraces are far narrower than an off-axis wafer's, and only one of the polytype's two sorts of bilayer is on top. Each dangling bond bears H, except at the reacting site. The site is an atom of a step's edge and the lower terrace's nearest (C and Si), of which the first bears Cl and the second H. In the equation, * marks a group on the surface.", "series": [{"series": "recombinative desorption, as the reaction changes (crystal: 4H-SiC; face: (0001) with bilayer steps; cover of the other sites: H; site: an atom of a step's edge and the lower terrace's nearest)", "what_changes": "the reaction", "here": "Cl* + H* → HCl(g), at an atom of a step's edge and the lower terrace's nearest (C–Cl and Si–H)"}, {"series": "recombinative desorption, as the site changes (reaction: Cl* + H* → HCl(g); crystal: 4H-SiC; face: (0001) with bilayer steps; cover of the other sites: H)", "what_changes": "the site", "here": "at an atom of a step's edge and the lower terrace's nearest (C–Cl and Si–H)"}, {"series": "recombinative desorption, as the face changes (reaction: Cl* + H* → HCl(g); crystal: 4H-SiC; cover of the other sites: H; site: an atom of a step's edge and the lower terrace's nearest)", "what_changes": "the face", "here": "(0001) with bilayer steps, at an atom of a step's edge and the lower terrace's nearest (C–Cl and Si–H)"}], "method": {"slab": "The slab has 6 atomic layers, and was built at the bulk's r²SCAN+rVV10 lattice constants. Its lowest two layers are held, as is the underside's ending of H. The top's reconstruction and cover were chosen, and weren't tested against others. For this record DFT relaxed all but the 96 held atoms of the slab's 224 (Si₈₀C₈₀H₆₃Cl), in a periodic cell of 12.30 by 21.30 Å at 90° (2.62 nm²) that is 20 Å high.", "dft": "Plane-wave PAW DFT in our DFT code, with a cutoff of 510 eV (around which the plane waves fade out), the single k-point (0.25, 0.25), Gaussian smearing of 0.02 eV and a dipole correction. Each gas is one molecule in a box, at the same cutoff. Structures were converged on r²SCAN+rVV10's own forces, to 0.03 eV/Å unless a doubt says otherwise, by our optimiser, in which a learned potential only chooses the next point. Each energy is then a single point with a search for lower electronic states, magnetic ones included. The values in HSE06-D3(BJ), rev-vdW-DF2, RPBE and ωB97M-V are such single points on r²SCAN+rVV10's structures, and not those methods' own minima or saddles. RPBE has no dispersion term, so can put a state that dispersion binds, as it does a large adsorbed molecule, far too high.", "search": "Paths were searched with the potential PET-MAD (PET-MAD-S 1.6, learned from r²SCAN without spin), with D3(BJ) added. From 1 choice of reacting atoms it relaxed 80 poses with the bonds half made, tried to climb from 1 of them to saddles, and drove the bonds from 26 other starts, and found 2 paths, repeats included. One of the lowest paths was then tried in DFT. Each saddle has a negative curvature in DFT, and was followed down on both sides. A lower path, or another reaction altogether, may exist.", "zero_point_terms": "They are harmonic, from the vibrations of 12 atoms at and around the reacting bonds, with all the others held. Each is for r²SCAN+rVV10's own states, and needn't suit a method whose value is between others."}, "known_errors": ["This sort of step missed our check against measurements. Against 6 measured barriers to the desorption of H₂ from Si, Ge and diamond, and of HCl and HBr from Ge, with zero-point terms added and the lowest of our mechanisms for each, r²SCAN+rVV10 was off by 0.33 eV on average (15% of their mean size), and too high in 4. On the same structures the error was 0.34 eV (15%) in HSE06-D3(BJ), 0.43 eV (19%) in rev-vdW-DF2, 0.49 eV (21%) in RPBE. Of 8 differences over 0.3 eV between those cases, r²SCAN+rVV10 had the right sign in 8, and was off by 0.63 eV (39%) on average. Most of the references rest on desorption peaks with an assumed prefactor, and are uncertain by about 15%. The largest misses, on diamond, are each for one mechanism. ", "In 94 random steps of this kind, a second search with two to four times the tries found a path more than 0.1 eV lower, or one with no barrier, in 6, where barriers averaged 1.0 eV. Six slower ones hadn't ended, and neither search can find a mechanism that wasn't among its routes.", "On our structures, mostly of non-metals, VASP's single points repeated 133 of r²SCAN+rVV10's barriers to 0.008 eV on average (1% of their mean size), and 159 reaction energies to 0.012 eV (1%). A finer k-mesh moved such values by under 0.01 eV on average (under 1%), and by 0.17 eV at most.", "Energies are electronic ones, extrapolated to no smearing, with no zero-point, thermal or entropy terms and no spin–orbit coupling. They hold for this slab and coverage, and the slab's size wasn't varied for this case."], "reacting_bonds": {"site_and_mechanism": "the two groups join and leave", "bonds_to_form": ["Cl224–H223"], "bonds_to_break": ["Si50–H223"], "bonds_free_to_break_or_stay": ["C30–Cl224"]}, "outcome": "One saddle was found on the path. The path's largest rise is from the surface before the step to the products apart.", "values": [{"quantity": "barrier", "definition": "The energy of the saddle less that of the surface before the step.", "eV": {"r²SCAN+rVV10": 2.39, "HSE06-D3(BJ)": 2.65, "rev-vdW-DF2": 2.3, "RPBE": 2.16}, "agreement": "The slab's 3 methods with dispersion span 0.35 eV, or 15% of r²SCAN+rVV10's value.", "zero_point_term_to_add_eV": {"r²SCAN+rVV10": -0.14}}, {"quantity": "reverse barrier", "definition": "The energy of the saddle less that of intermediate 1.", "eV": {"r²SCAN+rVV10": 0.27, "HSE06-D3(BJ)": 0.33, "rev-vdW-DF2": 0.06, "RPBE": 0.28}, "agreement": "The slab's 3 methods with dispersion span 0.27 eV, or 100% of r²SCAN+rVV10's value.", "zero_point_term_to_add_eV": {"r²SCAN+rVV10": -0.04}}, {"quantity": "largest rise", "definition": "Each method's own largest rise from one state to a later one, between the reactants and the products, among the states that it calculated. In r²SCAN+rVV10 it's from the surface before the step to the products apart.", "eV": {"r²SCAN+rVV10": 2.45, "HSE06-D3(BJ)": 2.71, "rev-vdW-DF2": 2.53, "RPBE": 2.16}, "agreement": "The slab's 3 methods with dispersion span 0.26 eV, or 11% of r²SCAN+rVV10's value.", "zero_point_term_to_add_eV": {"r²SCAN+rVV10": -0.12}}, {"quantity": "reaction energy", "definition": "The energy of the products apart less that of the surface before the step. It's negative where the step releases energy. The surface after is the lowest of 2 relaxed forms.", "eV": {"r²SCAN+rVV10": 2.45, "HSE06-D3(BJ)": 2.71, "rev-vdW-DF2": 2.53, "RPBE": 1.84}, "agreement": "The slab's 3 methods with dispersion agree on the sign, and span 0.26 eV, or 11% of r²SCAN+rVV10's value. RPBE, without dispersion, has the same sign as r²SCAN+rVV10.", "zero_point_term_to_add_eV": {"r²SCAN+rVV10": -0.12}}, {"quantity": "reaction energy before anything leaves", "definition": "The energy of the path's end less that of the surface before the step.", "eV": {"r²SCAN+rVV10": 2.27, "HSE06-D3(BJ)": 2.48, "rev-vdW-DF2": 2.33, "RPBE": 1.9}, "agreement": "The slab's 3 methods with dispersion agree on the sign, and span 0.21 eV, or 9% of r²SCAN+rVV10's value. RPBE, without dispersion, has the same sign as r²SCAN+rVV10.", "zero_point_term_to_add_eV": {"r²SCAN+rVV10": -0.1}}, {"quantity": "desorption energy of what leaves", "definition": "The energy of the products apart less that of the path's end. It includes the surface's relaxation afterwards, and no barrier to it was searched for.", "eV": {"r²SCAN+rVV10": 0.18, "HSE06-D3(BJ)": 0.23, "rev-vdW-DF2": 0.19, "RPBE": -0.06}, "agreement": "The slab's 3 methods with dispersion agree on the sign, and span 0.05 eV, or 28% of r²SCAN+rVV10's value. RPBE, without dispersion, has the opposite sign to r²SCAN+rVV10.", "zero_point_term_to_add_eV": {"r²SCAN+rVV10": -0.02}}], "notes": ["Where two minima follow each other on the path, the saddle between them wasn't located. They can differ in conformation or in bonding."], "states": {"about": "All of these are r²SCAN+rVV10's, unless a key names another method. An atom's number is its place in the cell, and a bonded neighbour is any atom within about 1.3 times the sum of the covalent radii, which at a saddle can be a mere contact. Energies count from the surface before the step, with any arriving gas far away. An imaginary wavenumber is from DFT's curvature along a direction that the optimiser's model gave, so its size is a lower limit. Stiff vibrations are the harmonic ones above 1300 cm⁻¹, of the atoms around the reacting bonds alone. Bader's charges are left out where their basins were doubtful, and on a slab with covalent bonds between like atoms, where their signs can mislead. Löwdin's are on another scale, and are too positive by the electrons that their orbitals miss, as their mean shows. Atoms' moments are Hirshfeld's. A slab's gap and edges are those of the whole thin slab at its k-points, surface states and underside included, so they aren't the material's own. Those points omit Γ, so they can overstate even the slab's gap, and serve only to compare states. Where a molecule has no bound empty level, its LUMO is a state of its box. The dipole is the whole cell's, and is positive where its positive end is on top.", "in_order": [{"state": "the surface before the step", "is": "a minimum", "energy_eV": 0.0, "lengths_Å": {"Cl224–H223": 2.63, "Si50–H223": 1.48, "C30–Cl224": 1.84}, "stiff_vibrations_per_cm": [2196, 2202, 2251], "bonded_neighbours_Å": {"C30": "Cl224 1.84, Si15 1.88, Si14 1.88, Si46 1.91", "Si50": "H223 1.48, C85 1.87, C86 1.88, C82 1.89", "H223": "Si50 1.48", "Cl224": "C30 1.84"}, "loewdin_charges_e": {"C30": -0.71, "Si50": 0.97, "H223": -0.1, "Cl224": -0.04, "mean of all atoms": 0.04}, "gap_eV": {"r²SCAN+rVV10": 3.34, "HSE06-D3(BJ)": 3.97}, "band_edges_from_the_vacuum_eV": {"r²SCAN+rVV10": {"highest_filled": -6.0, "lowest_empty": -2.66}, "HSE06-D3(BJ)": {"highest_filled": -6.39, "lowest_empty": -2.42}}, "dipole_e_Å": -2.46}, {"state": "the path's start", "is": "a minimum", "energy_eV": 0.0, "lengths_Å": {"Cl224–H223": 2.63, "Si50–H223": 1.48, "C30–Cl224": 1.84}}, {"state": "the saddle", "is": "a saddle", "energy_eV": 2.39, "lengths_Å": {"Cl224–H223": 1.87, "Si50–H223": 1.58, "C30–Cl224": 2.97}, "angles_deg": {"Si50–H223–Cl224": 160, "C30–Cl224–H223": 81}, "imaginary_wavenumber_per_cm": 694, "stiff_vibrations_per_cm": [2191, 2202], "bonded_neighbours_Å": {"C30": "Si46 1.84, Si14 1.85, Si15 1.85", "Si50": "H223 1.58, C82 1.87, C86 1.87, C85 1.87", "H223": "Si50 1.58", "Cl224": "none"}, "loewdin_charges_e": {"C30": -0.74, "Si50": 0.99, "H223": -0.03, "Cl224": -0.26, "mean of all atoms": 0.04}, "moments_muB": {"cell": 0.0, "C30": 0.5, "Cl224": -0.42, "Si50": -0.12}, "gap_eV": {"r²SCAN+rVV10": 0.21, "HSE06-D3(BJ)": 0.79}, "dipole_e_Å": -2.66}, {"state": "intermediate 1", "is": "a minimum", "energy_eV": 2.11, "lengths_Å": {"Cl224–H223": 1.35, "Si50–H223": 2.22, "C30–Cl224": 3.77}, "stiff_vibrations_per_cm": [2045, 2185, 2195], "bonded_neighbours_Å": {"C30": "Si46 1.84, Si14 1.85, Si15 1.85", "Si50": "C82 1.87, C86 1.87, C85 1.87", "H223": "Cl224 1.35", "Cl224": "H223 1.35"}, "loewdin_charges_e": {"C30": -0.78, "Si50": 0.89, "H223": 0.16, "Cl224": -0.23, "mean of all atoms": 0.04}, "moments_muB": {"cell": 0.0, "C30": 0.59, "Si50": -0.43, "Cl224": -0.13}, "gap_eV": {"r²SCAN+rVV10": 1.41, "HSE06-D3(BJ)": 1.97}, "dipole_e_Å": -2.62}, {"state": "the path's end", "is": "a minimum", "energy_eV": 2.27, "lengths_Å": {"Cl224–H223": 1.28, "Si50–H223": 4.91, "C30–Cl224": 3.64}, "stiff_vibrations_per_cm": [2176, 2184, 2919], "bonded_neighbours_Å": {"C30": "Si46 1.84, Si14 1.84, Si15 1.85", "Si50": "C82 1.87, C86 1.88, C85 1.89", "H223": "Cl224 1.28", "Cl224": "H223 1.28"}, "loewdin_charges_e": {"C30": -0.8, "Si50": 0.84, "H223": 0.28, "Cl224": -0.18, "mean of all atoms": 0.04}, "moments_muB": {"cell": 0.0, "C30": 0.56, "Si50": -0.53}, "gap_eV": {"r²SCAN+rVV10": 1.04, "HSE06-D3(BJ)": 1.54}, "dipole_e_Å": -2.23}, {"state": "the surface after the step", "is": "a minimum", "stiff_vibrations_per_cm": [2176, 2184], "bonded_neighbours_Å": {"C30": "Si46 1.84, Si14 1.84, Si15 1.85", "Si50": "C82 1.88, C86 1.88, C85 1.88"}, "loewdin_charges_e": {"C30": -0.8, "Si50": 0.83, "mean of all atoms": 0.04}, "moments_muB": {"cell": 0.0, "C30": 0.57, "Si50": -0.55}, "gap_eV": {"r²SCAN+rVV10": 1.08, "HSE06-D3(BJ)": 1.57}, "band_edges_from_the_vacuum_eV": {"r²SCAN+rVV10": {"highest_filled": -5.35, "lowest_empty": -4.26}, "HSE06-D3(BJ)": {"highest_filled": -5.55, "lowest_empty": -3.98}}, "dipole_e_Å": -2.43}, {"state": "the leaving gas", "is": "a molecule of HCl", "lengths_Å": {"Cl224–H223": 1.28}, "stiff_vibrations_per_cm": [2971], "bonded_neighbours_Å": {"H223": "Cl224 1.28", "Cl224": "H223 1.28"}, "loewdin_charges_e": {"H223": 0.28, "Cl224": -0.19, "mean of all atoms": 0.05}, "homo_lumo_gap_eV": {"r²SCAN+rVV10": 7.77, "HSE06-D3(BJ)": 8.29}}]}, "structures": {"about": "Positions in Å of the reacting groups and the atoms that hold them, with the vacuum along +z. The slab is periodic in its plane, so two bonded atoms may be printed a cell apart. The minima and saddles are r²SCAN+rVV10's.", "the path's start": "Si14 3.05 8.72 12.77; Si15 6.17 8.71 12.77; C30 4.61 9.58 12.16; Si46 4.61 9.76 10.26; Si50 3.06 12.45 10.21; C82 3.07 10.65 9.62; C85 1.53 13.33 9.58; C86 4.61 13.32 9.60; H223 2.97 12.54 11.68; Cl224 4.61 11.12 13.16", "the saddle": "Si14 3.05 8.79 12.77; Si15 6.16 8.79 12.77; C30 4.60 9.49 12.05; Si46 4.62 9.75 10.23; Si50 3.08 12.42 10.17; C82 3.07 10.64 9.61; C85 1.54 13.32 9.61; C86 4.62 13.32 9.60; H223 3.17 12.38 11.74; Cl224 3.81 11.98 13.46", "the path's end": "Si14 3.06 8.80 12.76; Si15 6.15 8.79 12.76; C30 4.61 9.53 12.06; Si46 4.61 9.75 10.23; Si50 3.08 12.41 10.19; C82 3.07 10.63 9.60; C85 1.54 13.32 9.61; C86 4.62 13.32 9.60; H223 3.54 13.10 15.03; Cl224 3.65 12.53 13.89"}, "run_times": ["relaxations with the learned potential PET-MAD and D3(BJ) (224 atoms): 37 s on 8 vCPUs (Intel Xeon).", "search for the step's paths with the learned potential PET-MAD and D3(BJ) (224 atoms): 9,735 s on 16 vCPUs (AMD EPYC).", "r²SCAN+rVV10 relaxation in our DFT code, with the learned potential PET-MAD choosing the steps, 3 runs (222 to 224 atoms): 83 to 272 s each on 16 vCPUs (AMD EPYC).", "r²SCAN+rVV10 single point in our DFT code, with a search for lower electronic states, 8 runs (222 to 224 atoms): 137 to 504 s each on 16 vCPUs (AMD EPYC, Intel Xeon).", "r²SCAN+rVV10 search for saddles and their ends in our DFT code, with the learned potential PET-MAD choosing the steps (224 atoms): 10,931 s on 16 vCPUs (AMD EPYC).", "r²SCAN+rVV10 relaxation of a molecule in our DFT code, with the learned potential PET-MAD choosing the steps (2 atoms): 22 s on 8 vCPUs (AMD EPYC).", "r²SCAN+rVV10 single point of a molecule in our DFT code, with a search for lower electronic states (2 atoms): 21 s on 8 vCPUs (AMD EPYC).", "rev-vdW-DF2 single point of a molecule in our DFT code, with a search for lower electronic states (2 atoms): 16 s on 8 vCPUs (AMD EPYC).", "RPBE single point of a molecule in our DFT code, with a search for lower electronic states (2 atoms): 9 s on 8 vCPUs (AMD EPYC).", "HSE06-D3(BJ) single point of a molecule in our DFT code, with a search for lower electronic states (2 atoms): 18 s on 8 vCPUs (AMD EPYC).", "rev-vdW-DF2 single point in our DFT code, with a search for lower electronic states, 2 runs (224 atoms): 115 to 211 s each on 16 vCPUs (AMD EPYC).", "RPBE single point in our DFT code, with a search for lower electronic states, 2 runs (224 atoms): 111 to 147 s each on 16 vCPUs (AMD EPYC).", "HSE06-D3(BJ) single point in our DFT code, with a search for lower electronic states, 2 runs (224 atoms): 24 to 26 s each on one H200.", "rev-vdW-DF2 single points on 3 structures in our DFT code, with a search for lower electronic states (224 atoms): 705 s on 16 vCPUs (AMD EPYC).", "RPBE single points on 3 structures in our DFT code, with a search for lower electronic states (224 atoms): 516 s on 16 vCPUs (AMD EPYC).", "HSE06-D3(BJ) single points on 3 structures in our DFT code, with a search for lower electronic states (224 atoms): 95 s on one H200.", "r²SCAN+rVV10 force constants by finite differences in our DFT code, 5 runs (222 to 224 atoms): 1,297 to 4,891 s each on 16 vCPUs (AMD EPYC, Intel Xeon).", "r²SCAN+rVV10 force constants by finite differences in our DFT code (2 atoms): 33 s on 8 vCPUs (AMD EPYC).", "ωB97M-V single point in our DFT code, with a search for lower electronic states (224 atoms): 86 s on one H200."]}